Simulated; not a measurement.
{"formula": "MgGa", "space_group": "Pmma", "property": "optical response and colour of a metal", "method": {"name": "r²SCAN", "program": "dft", "known_error": "In our tests on 21 metals, its reflectance near 633 nm missed the measured one by 4 percentage points in the median, but by 19 to 28 in copper, TiN and AuAl₂, and in an earlier test by 38 in VN."}, "notes": ["The spectrum is that of independent particles, without local fields or spin–orbit coupling. The free electrons' damping isn't calculated, but taken as 0.1 eV. The transitions between bands are smeared by 0.1 eV, and their lifetimes, which would smooth peaks and dips, are left out.", "A reflectance is a flat surface's at normal incidence, and the colour is that of its mirror reflection in daylight. They and ε are means over polarisations. The film is free-standing and has that mean ε, and the sunlight is AM1.5G. The sphere is far smaller than the wavelength, and a value for a range is a mean over photon energy. The dip is the lowest clear local minimum from 390 to 750 nm, and its place is only rough.", "The lowest plasmon is taken as the first energy at which ε₁ rises through zero with an ε₂ under 2, or under 5 if that zero is sharp. The strongest peak of energy loss can lie far higher. Over 8 eV ε₁ often grazes zero, so the plasmon can be many eV wide, and another zero could have counted. Its energy hasn't been tested against measurement."], "caution": "The crystal's structure or ground state is in some doubt; see the notes after the results.", "values": {"unscreened_plasma_energy_of_free_electrons_eV": 9.25, "least_unscreened_plasma_energy_over_polarisations_eV": 8.63, "polarisation_of_plasmon_and_onset": "none, as they are those of the mean ε", "lowest_plasmon_eV": 13.24, "interband_onset_eV": null, "reflectance_percent": {"450 nm": 69, "550 nm": 84, "633 nm": 84, "650 nm": 86}, "permittivity_at_633_nm": {"ε1": -24, "ε2": 13}, "dip_in_reflectance": {"wavelength_nm": 500, "reflectance_percent": 65}, "interband_ε2": {"0.5 eV": 130, "0.75 eV": 66, "1 eV": 58, "1.25 eV": 25, "1.5 eV": 14, "2 eV": 13, "3 eV": 18, "5 eV": 1.9}, "plasmonic_quality_−ε1/ε2_at_633_nm": 1.8, "colour_CIELAB": {"L*": 92, "a*": 2, "b*": 9, "C*": 9}, "sunlight_absorbed_by_an_opaque_piece_percent": 14, "daylight_through_a_10_nm_film_percent": 23, "width_of_hyperbolic_range_eV": 0.0, "absorption_of_a_small_sphere_in_water_um2_per_um3": {"400 to 700 nm": 9.8, "700 to 1350 nm": 0.92}, "mean_interband_ε2_from_800_to_2500_nm": 53}, "structure": {"cell": {"a": 4.896, "b": 3.069, "c": 4.945}, "sites": [["Mg", "2e", 0.25, 0, 0.197], ["Ga", "2f", 0.25, 0.5, 0.6906]], "relaxed_in": "r²SCAN", "starting_structure": "a calculated one from the Materials Project"}, "ground_state": {"method": "r²SCAN", "program": "dft", "energy_above_hull_meV_per_atom": 58, "magnetic_order": "none"}, "notes_on_the_results": {"notes": ["The free electrons' plasma energy is 9.25 eV (9.5 along a, 9.5 along b and 8.6 along c). With the transitions between bands, the lowest plasmon lies at 13.24 eV, where the mean ε₁ rises through zero and ε₂, with the free electrons' part, is 0.08.", "Up to 8 eV, the mean ε₂ of the transitions between bands has a local peak of 18 at 2.8 eV. It is already over 1 at 0.3 eV, the lowest energy that is looked at, so no onset is given. A clear window, in which it stays under 1 just above the plasmon, is looked for only where the plasmon lies under 5 eV.", "At 633 nm, by axis, ε is −24 + 18i along a, −25 + 4.0i along b and −22 + 18i along c. Depending on the polarisation, it reflects 80% along a, 94% along b and 78% along c, a contrast of 16 points.", "Between 0.5 and 5 eV, a small sphere of it in water absorbs with its most prominent peak at 2.40 eV, where its cross-section for each volume is 22 μm² per μm³ and ε is −4.3 + 4.9i for the polarisation that absorbs most. By 5 eV that cross-section has risen further, to 64. The sphere's plasmon needs ε₁ near −3.5 and a small ε₂.", "From 2.48 eV to 2.66 eV, ε₁ is negative for one polarisation and positive for another. But to count as hyperbolic it has to be larger in size than ε₂ in both, and no such range is 0.05 eV wide. Within that stretch it comes nearest at 2.56 eV, where ε is −17 + 9.7i along a, 3.5 + 15i along b and −14 + 15i along c.", "The remaining notes are on the crystal's structure and ground state.", "The crystal lies 58 meV per atom above another structure of this formula, one built by analogy with a form of CaGa, in space group Cmcm.", "Another structure of this formula, one from the Materials Project in space group I4_1/a, lies 50 meV per atom below the crystal."]}, "run_times": {"this_property": ["r²SCAN single point with independent-particle optics (4 atoms, 784 k-points, 392-point k-mesh for the optics, 47 bands, k·p interpolation between the k-points): 69 s on 4 vCPUs (Intel Xeon)."]}}